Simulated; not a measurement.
{"material": "amorphous Be₀.₈Ta₀.₂O₁.₁₁N₀.₁₂ on Ge", "family": "amorphous insulators on silicon, germanium and other cubic channels", "design": {"channel": "Ge", "host": "Be", "guest": "Ta", "share": 0.2, "nitrogen": 0.1}, "what": "one periodic stack of amorphous Be₀.₈Ta₀.₂O₁.₁₁N₀.₁₂ and Ge(001), with two interfaces", "formula": "Be60Ta15Ge88N11O97", "method": "A stack is periodic, with two abrupt interfaces on Ge(001), and has no native oxide, interlayer, hydrogen or fixed charge. The insulator has just enough extra anions to take the electrons of the faces' cut bonds. The insulator was melted and quenched between the faces by the learned potential PET-MAD, with every mass set to 25 u, under restraints that keep the channel whole, its back bonds free of anions, the anions apart and the film unpolarised. Then r²SCAN relaxed it for up to about eight steps at one k-point, with the channel's inner planes held, and lined up the two sides by the potentials at their atoms. The insulator's edges are medians over 6 cells of the glass alone, which PET-MAD quenched and r²SCAN relaxed. They are from PBE0 with 1/ε∞ of exact exchange, in one snapshot of PET-MAD's zero-point and 300 K vibrations. The channel's edges are HSE06's at r²SCAN's lattice, with the valence edge raised as spin–orbit coupling raises r²SCAN's. The code is our DFT code, but for the channel's lattice and spin–orbit shift and the glass's ε∞, which are VASP's.", "check_against_measurements": {"summary": "This method failed its check, against internal photoemission from one group on 12 channels and photoemission from seven groups on silicon. Between channels, a change in the insulator's conduction edge over the channel's valence edge was 0.68 eV off (root mean square), where 0.5 was allowed and predicting no change gives 0.70. A change of insulator was 0.69 eV off for electrons, against 0.64, and 0.87 for holes, against 0.92. Without silica, both were about twice as far off as predicting no change. Against internal photoemission, the conduction edges of insulators other than silica lay 0.5 eV too low on silicon, on average, and 0.5 eV too high on germanium. Barriers for holes were 0.7 eV too high on average, and Al₂O₃'s and HfO₂'s on silicon 0.9 to 2.3 eV too high. Nine of the alloy channels weren't compared, SiGe among them. The channel's gap, which the barrier for electrons subtracts, is unchecked, as are the density, the permittivity and the bonds.", "properties": {}}, "caveats": ["The potential feels no long-range field, and it sets where the ions near the interface end up, and so the interface's dipole. Melting eight pairs again in r²SCAN moved their mean barriers by up to 0.7 eV, and the standard errors leave that out.", "A stack has a gap if r²SCAN gives it over 0.3 eV at its one k-point. The others are averaged in, and the mean is unsound if they are the majority.", "By our own rule, a cell is partly crystallised if its cations' strongest Bragg peak is over half a perfect crystal's. Glassy ones have 0.15 to 0.4 of it, and some lie between.", "The hybrid's gaps of these glasses can miss those of real films by about 2 eV either way. Silica's is 9.9 eV against a measured 8.9 (Afanas'ev and Stesmans, 2000)."], "this_stack": {"electron_barrier_ev": 2.284, "hole_barrier_ev": 3.061, "r2scan_gap_at_one_k_point_ev": 0.946}, "mean_of_all_stacks": {"electron_barrier_ev": 2.541, "hole_barrier_ev": 2.804, "percent_with_a_gap": 90.0}, "partly_crystallised": false, "strongest_bragg_peak_of_the_cations": 0.119, "mean_atom_of_the_channel_faces": {"bonds_to_insulator_anions": 2.0, "bonds_to_insulator_cations": 0.062, "bonds_along_the_face": 0.0, "share_with_under_four_bonds": 0.0}, "largest_force_left_ev_angstrom": 0.082, "quench_ps": 14.4, "structure_from_learned_potential": {"lattice_angstrom": [[11.361, 0.0, 0.0], [0.0, 11.361, 0.0], [0.0, 0.0, 31.624]], "sites_fractional": [["Ge", 0.9816, 0.992, 0.4417], ["Ge", 0.2652, 0.286, 0.4565], ["Ge", 0.0233, 0.5346, 0.4399], ["Ge", 0.2232, 0.7408, 0.4361], ["Ge", 0.5144, 0.0299, 0.4562], ["Ge", 0.7326, 0.2428, 0.4484], ["Ge", 0.4675, 0.5077, 0.4517], ["Ge", 0.7671, 0.7921, 0.4519], ["Ge", 0.1289, 0.3781, 0.4039], ["Ge", 0.3733, 0.1396, 0.4103], ["Ge", 0.1174, 0.8846, 0.3969], ["Ge", 0.374, 0.6326, 0.399], ["Ge", 0.616, 0.3872, 0.4089], ["Ge", 0.871, 0.1372, 0.4021], ["Ge", 0.6176, 0.8876, 0.4075], ["Ge", 0.8681, 0.6418, 0.4046], ["Ge", 0.0037, 0.2542, 0.3595], ["Ge", 0.2569, 0.0104, 0.3608], ["Ge", 0.9958, 0.7516, 0.3567], ["Ge", 0.2522, 0.4987, 0.3578], ["Ge", 0.5003, 0.2542, 0.3617], ["Ge", 0.7482, 0.0029, 0.36], ["Ge", 0.5061, 0.7569, 0.3597], ["Ge", 0.7477, 0.5042, 0.3623], ["Ge", 0.125, 0.125, 0.3143], ["Ge", 0.375, 0.375, 0.3143], ["Ge", 0.125, 0.625, 0.3143], ["Ge", 0.375, 0.875, 0.3143], ["Ge", 0.625, 0.125, 0.3143], ["Ge", 0.875, 0.375, 0.3143], ["Ge", 0.625, 0.625, 0.3143], ["Ge", 0.875, 0.875, 0.3143], ["Ge", 0.0, 0.0, 0.2694], ["Ge", 0.25, 0.25, 0.2694], ["Ge", 0.0, 0.5, 0.2694], ["Ge", 0.25, 0.75, 0.2694], ["Ge", 0.5, 0.0, 0.2694], ["Ge", 0.75, 0.25, 0.2694], ["Ge", 0.5, 0.5, 0.2694], ["Ge", 0.75, 0.75, 0.2694], ["Ge", 0.125, 0.375, 0.2245], ["Ge", 0.375, 0.125, 0.2245], ["Ge", 0.125, 0.875, 0.2245], ["Ge", 0.375, 0.625, 0.2245], ["Ge", 0.625, 0.375, 0.2245], ["Ge", 0.875, 0.125, 0.2245], ["Ge", 0.625, 0.875, 0.2245], ["Ge", 0.875, 0.625, 0.2245], ["Ge", 0.0, 0.25, 0.1796], ["Ge", 0.25, 0.0, 0.1796], ["Ge", 0.0, 0.75, 0.1796], ["Ge", 0.25, 0.5, 0.1796], ["Ge", 0.5, 0.25, 0.1796], ["Ge", 0.75, 0.0, 0.1796], ["Ge", 0.5, 0.75, 0.1796], ["Ge", 0.75, 0.5, 0.1796], ["Ge", 0.125, 0.125, 0.1347], ["Ge", 0.375, 0.375, 0.1347], ["Ge", 0.125, 0.625, 0.1347], ["Ge", 0.375, 0.875, 0.1347], ["Ge", 0.625, 0.125, 0.1347], ["Ge", 0.875, 0.375, 0.1347], ["Ge", 0.625, 0.625, 0.1347], ["Ge", 0.875, 0.875, 0.1347], ["Ge", 0.0079, 0.997, 0.0933], ["Ge", 0.2552, 0.2519, 0.0861], ["Ge", 0.0077, 0.4966, 0.0871], ["Ge", 0.2604, 0.7445, 0.0872], ["Ge", 0.5011, 0.9964, 0.0896], ["Ge", 0.7552, 0.2524, 0.0901], ["Ge", 0.507, 0.4918, 0.0876], ["Ge", 0.75, 0.7512, 0.0915], ["Ge", 0.1316, 0.3728, 0.0368], ["Ge", 0.3958, 0.1301, 0.0426], ["Ge", 0.1385, 0.8862, 0.0479], ["Ge", 0.3963, 0.6223, 0.0409], ["Ge", 0.6393, 0.3709, 0.0408], ["Ge", 0.8923, 0.1281, 0.0512], ["Ge", 0.6274, 0.8725, 0.0455], ["Ge", 0.8866, 0.6399, 0.0485], ["Ge", 0.0217, 0.2149, 0.9951], ["Ge", 0.2546, 0.0158, 0.0011], ["Ge", 0.9766, 0.8068, 0.0076], ["Ge", 0.2545, 0.5163, 0.9949], ["Ge", 0.5671, 0.2007, 0.9961], ["Ge", 0.7631, 0.007, 0.0108], ["Ge", 0.5511, 0.7205, 0.995], ["Ge", 0.7551, 0.5276, 0.0042], ["Be", 0.4119, 0.4597, 0.9005], ["N", 0.5694, 0.0898, 0.771], ["Be", 0.7206, 0.4477, 0.7969], ["Be", 0.3002, 0.005, 0.6863], ["O", 0.2471, 0.7144, 0.8347], ["O", 0.8515, 0.8262, 0.6989], ["Be", 0.2113, 0.4723, 0.6683], ["O", 0.7975, 0.173, 0.7166], ["N", 0.3005, 0.9294, 0.5691], ["Be", 0.8868, 0.0936, 0.8794], ["O", 0.3129, 0.1298, 0.9082], ["Be", 0.0148, 0.518, 0.6358], ["O", 0.1555, 0.6296, 0.9841], ["O", 0.9615, 0.4733, 0.4834], ["O", 0.7062, 0.7623, 0.5029], ["O", 0.831, 0.9841, 0.6369], ["Be", 0.2221, 0.3929, 0.8971], ["O", 0.2751, 0.5142, 0.6259], ["O", 0.9726, 0.1393, 0.6737], ["O", 0.3638, 0.674, 0.679], ["O", 0.1963, 0.7152, 0.9064], ["Be", 0.9453, 0.8723, 0.727], ["O", 0.6243, 0.1424, 0.6332], ["Be", 0.6678, 0.0348, 0.9229], ["O", 0.202, 0.9455, 0.8689], ["Be", 0.2591, 0.8222, 0.8762], ["O", 0.7373, 0.777, 0.6219], ["Be", 0.6336, 0.7621, 0.6534], ["O", 0.216, 0.2503, 0.8148], ["O", 0.325, 0.171, 0.5799], ["Be", 0.4382, 0.724, 0.9051], ["O", 0.8457, 0.5138, 0.9585], ["Be", 0.1356, 0.6495, 0.861], ["O", 0.2099, 0.0596, 0.7219], ["Be", 0.3011, 0.0434, 0.8692], ["Be", 0.5173, 0.0259, 0.8122], ["O", 0.7437, 0.5375, 0.8876], ["O", 0.0549, 0.8118, 0.749], ["Be", 0.3157, 0.2716, 0.5474], ["O", 0.6896, 0.3923, 0.6654], ["O", 0.204, 0.2183, 0.6469], ["Be", 0.2085, 0.5899, 0.5911], ["Be", 0.389, 0.4224, 0.6056], ["Ta", 0.3638, 0.5764, 0.7357], ["O", 0.3824, 0.5414, 0.7994], ["O", 0.289, 0.8144, 0.4789], ["Ta", 0.0528, 0.2462, 0.8126], ["Be", 0.4326, 0.9026, 0.9355], ["O", 0.9743, 0.0023, 0.7372], ["N", 0.9537, 0.9666, 0.8814], ["O", 0.6509, 0.7236, 0.6996], ["Be", 0.765, 0.6134, 0.9337], ["O", 0.398, 0.8422, 0.8857], ["O", 0.4502, 0.317, 0.8007], ["Ta", 0.9796, 0.0028, 0.5419], ["Be", 0.0295, 0.4826, 0.8642], ["O", 0.2193, 0.6626, 0.7547], ["O", 0.3448, 0.4212, 0.4707], ["O", 0.935, 0.227, 0.9484], ["O", 0.5173, 0.8305, 0.6444], ["O", 0.1543, 0.1274, 0.9735], ["Be", 0.3412, 0.2058, 0.6295], ["Be", 0.9932, 0.4815, 0.7139], ["O", 0.7304, 0.3291, 0.9303], ["O", 0.5383, 0.9823, 0.5836], ["O", 0.8755, 0.6318, 0.5627], ["O", 0.3028, 0.4829, 0.9403], ["O", 0.72, 0.9082, 0.9227], ["O", 0.7896, 0.3019, 0.4963], ["O", 0.2009, 0.9557, 0.6512], ["Be", 0.258, 0.5865, 0.9081], ["Be", 0.2487, 0.0637, 0.5694], ["O", 0.8846, 0.492, 0.6309], ["Be", 0.1286, 0.7122, 0.9483], ["Be", 0.4445, 0.1313, 0.9201], ["O", 0.947, 0.4147, 0.8949], ["N", 0.8797, 0.9224, 0.9854], ["Be", 0.3443, 0.6156, 0.8377], ["O", 0.39, 0.086, 0.6567], ["Ta", 0.1312, 0.9712, 0.7608], ["O", 0.4721, 0.5664, 0.5042], ["Be", 0.3839, 0.8479, 0.7463], ["O", 0.6277, 0.1813, 0.5472], ["O", 0.0275, 0.4091, 0.8169], ["O", 0.879, 0.8948, 0.4671], ["O", 0.8966, 0.3851, 0.5551], ["O", 0.6949, 0.8869, 0.7598], ["O", 0.5179, 0.2694, 0.7107], ["O", 0.007, 0.5684, 0.7507], ["Be", 0.5626, 0.664, 0.7275], ["O", 0.723, 0.3296, 0.7712], ["O", 0.4858, 0.7716, 0.9473], ["Be", 0.8926, 0.4954, 0.582], ["Be", 0.8374, 0.2989, 0.7389], ["Be", 0.4447, 0.9127, 0.5534], ["O", 0.6396, 0.124, 0.4611], ["N", 0.0898, 0.829, 0.5371], ["Be", 0.0763, 0.9814, 0.8577], ["Be", 0.4883, 0.9458, 0.8685], ["N", 0.0037, 0.6286, 0.8411], ["Ta", 0.2603, 0.7848, 0.5373], ["Be", 0.3847, 0.5903, 0.6414], ["O", 0.3852, 0.9052, 0.7029], ["Be", 0.8269, 0.4282, 0.9191], ["O", 0.4883, 0.0041, 0.5105], ["Be", 0.2435, 0.753, 0.7892], ["Be", 0.2056, 0.1833, 0.9298], ["O", 0.0813, 0.4931, 0.6758], ["Be", 0.8213, 0.4242, 0.6667], ["O", 0.0226, 0.7894, 0.9535], ["Be", 0.3327, 0.3026, 0.8306], ["O", 0.7665, 0.1184, 0.8991], ["Be", 0.9695, 0.5302, 0.7964], ["O", 0.4461, 0.7783, 0.5418], ["Be", 0.4214, 0.7963, 0.6768], ["O", 0.4177, 0.3197, 0.6378], ["Be", 0.5981, 0.3338, 0.9253], ["Ta", 0.5309, 0.0093, 0.6446], ["O", 0.2939, 0.4552, 0.7063], ["Ta", 0.7556, 0.2713, 0.5624], ["O", 0.8252, 0.5275, 0.8039], ["Be", 0.6812, 0.8634, 0.808], ["Be", 0.3518, 0.5021, 0.5266], ["O", 0.6076, 0.477, 0.8229], ["O", 0.362, 0.3968, 0.5575], ["O", 0.1276, 0.6374, 0.4605], ["O", 0.9681, 0.229, 0.7609], ["Be", 0.9367, 0.1317, 0.7243], ["Be", 0.085, 0.676, 0.7482], ["O", 0.3271, 0.9328, 0.9642], ["Be", 0.4821, 0.4518, 0.8079], ["Be", 0.6282, 0.4853, 0.8712], ["Be", 0.8542, 0.8492, 0.6491], ["O", 0.0456, 0.0471, 0.4887], ["Ta", 0.5693, 0.2504, 0.7645], ["O", 0.5185, 0.0138, 0.9157], ["Be", 0.2327, 0.8766, 0.6117], ["Be", 0.8937, 0.3888, 0.5075], ["Ta", 0.0213, 0.7369, 0.5813], ["O", 0.9788, 0.8079, 0.6304], ["O", 0.8442, 0.7106, 0.9085], ["O", 0.7717, 0.7735, 0.8249], ["Be", 0.5581, 0.0715, 0.5463], ["O", 0.2476, 0.2323, 0.5067], ["O", 0.67, 0.4057, 0.5754], ["N", 0.5242, 0.5235, 0.7232], ["O", 0.8845, 0.4003, 0.7094], ["N", 0.5, 0.524, 0.6254], ["O", 0.4582, 0.7337, 0.751], ["O", 0.6438, 0.0003, 0.6911], ["O", 0.507, 0.2395, 0.9442], ["O", 0.5431, 0.438, 0.9036], ["O", 0.8222, 0.2357, 0.6172], ["Ta", 0.8769, 0.8734, 0.923], ["N", 0.6899, 0.1116, 0.9744], ["Be", 0.5995, 0.5148, 0.5888], ["O", 0.8737, 0.8637, 0.5581], ["O", 0.1659, 0.515, 0.8785], ["O", 0.0676, 0.5695, 0.5935], ["Be", 0.0012, 0.2928, 0.9074], ["Ta", 0.754, 0.7431, 0.5621], ["O", 0.1986, 0.7428, 0.603], ["Be", 0.6395, 0.9981, 0.7408], ["O", 0.5834, 0.9219, 0.8333], ["O", 0.3927, 0.6048, 0.8843], ["O", 0.0881, 0.0505, 0.8105], ["O", 0.2744, 0.8787, 0.7753], ["Be", 0.7843, 0.2037, 0.9381], ["Ta", 0.5334, 0.4126, 0.6731], ["O", 0.8641, 0.113, 0.5455], ["O", 0.2697, 0.6082, 0.5451], ["Ta", 0.1044, 0.0965, 0.6413], ["Ta", 0.8397, 0.646, 0.8494], ["Be", 0.5178, 0.6698, 0.5325], ["O", 0.622, 0.6348, 0.5635], ["O", 0.4116, 0.0453, 0.8415], ["O", 0.3401, 0.3717, 0.8719], ["Ta", 0.7789, 0.1225, 0.6581], ["N", 0.6644, 0.6296, 0.9736], ["O", 0.1417, 0.2927, 0.9137], ["Be", 0.7337, 0.8133, 0.7212], ["O", 0.9721, 0.2009, 0.8627], ["N", 0.0932, 0.0687, 0.5814]]}, "structure_after_r2scan": {"lattice_angstrom": [[11.361, 0.0, 0.0], [0.0, 11.361, 0.0], [0.0, 0.0, 31.624]], "sites_fractional": [["Ge", 0.9753, 0.9855, 0.4411], ["Ge", 0.2578, 0.2784, 0.4544], ["Ge", 0.016, 0.5268, 0.4426], ["Ge", 0.2161, 0.7349, 0.4356], ["Ge", 0.5125, 0.0288, 0.4555], ["Ge", 0.729, 0.2369, 0.447], ["Ge", 0.4593, 0.4989, 0.4512], ["Ge", 0.7629, 0.7857, 0.4516], ["Ge", 0.1212, 0.3754, 0.4043], ["Ge", 0.3711, 0.1366, 0.4099], ["Ge", 0.1132, 0.8806, 0.3968], ["Ge", 0.3706, 0.6299, 0.3997], ["Ge", 0.6131, 0.3837, 0.409], ["Ge", 0.8683, 0.133, 0.4017], ["Ge", 0.6146, 0.884, 0.4082], ["Ge", 0.8663, 0.6368, 0.4058], ["Ge", 0.0007, 0.251, 0.3585], ["Ge", 0.2541, 0.0071, 0.3603], ["Ge", 0.9921, 0.7474, 0.3565], ["Ge", 0.2487, 0.4954, 0.3581], ["Ge", 0.4982, 0.2515, 0.3609], ["Ge", 0.7453, 0.999, 0.3596], ["Ge", 0.5034, 0.7541, 0.3593], ["Ge", 0.7459, 0.5024, 0.3618], ["Ge", 0.125, 0.125, 0.3143], ["Ge", 0.375, 0.375, 0.3143], ["Ge", 0.125, 0.625, 0.3143], ["Ge", 0.375, 0.875, 0.3143], ["Ge", 0.625, 0.125, 0.3143], ["Ge", 0.875, 0.375, 0.3143], ["Ge", 0.625, 0.625, 0.3143], ["Ge", 0.875, 0.875, 0.3143], ["Ge", 0.0, 0.0, 0.2694], ["Ge", 0.25, 0.25, 0.2694], ["Ge", 0.0, 0.5, 0.2694], ["Ge", 0.25, 0.75, 0.2694], ["Ge", 0.5, 0.0, 0.2694], ["Ge", 0.75, 0.25, 0.2694], ["Ge", 0.5, 0.5, 0.2694], ["Ge", 0.75, 0.75, 0.2694], ["Ge", 0.125, 0.375, 0.2245], ["Ge", 0.375, 0.125, 0.2245], ["Ge", 0.125, 0.875, 0.2245], ["Ge", 0.375, 0.625, 0.2245], ["Ge", 0.625, 0.375, 0.2245], ["Ge", 0.875, 0.125, 0.2245], ["Ge", 0.625, 0.875, 0.2245], ["Ge", 0.875, 0.625, 0.2245], ["Ge", 0.0, 0.25, 0.1796], ["Ge", 0.25, 0.0, 0.1796], ["Ge", 0.0, 0.75, 0.1796], ["Ge", 0.25, 0.5, 0.1796], ["Ge", 0.5, 0.25, 0.1796], ["Ge", 0.75, 0.0, 0.1796], ["Ge", 0.5, 0.75, 0.1796], ["Ge", 0.75, 0.5, 0.1796], ["Ge", 0.125, 0.125, 0.1347], ["Ge", 0.375, 0.375, 0.1347], ["Ge", 0.125, 0.625, 0.1347], ["Ge", 0.375, 0.875, 0.1347], ["Ge", 0.625, 0.125, 0.1347], ["Ge", 0.875, 0.375, 0.1347], ["Ge", 0.625, 0.625, 0.1347], ["Ge", 0.875, 0.875, 0.1347], ["Ge", 0.0083, 0.9948, 0.0935], ["Ge", 0.2536, 0.2495, 0.0864], ["Ge", 0.0075, 0.4938, 0.0876], ["Ge", 0.2601, 0.7416, 0.088], ["Ge", 0.5005, 0.9931, 0.09], ["Ge", 0.7549, 0.2507, 0.0904], ["Ge", 0.5066, 0.4889, 0.088], ["Ge", 0.7495, 0.7483, 0.0916], ["Ge", 0.1236, 0.3627, 0.0362], ["Ge", 0.3865, 0.1201, 0.043], ["Ge", 0.1306, 0.8744, 0.0479], ["Ge", 0.3899, 0.6146, 0.0413], ["Ge", 0.6331, 0.3615, 0.0402], ["Ge", 0.8829, 0.1177, 0.0518], ["Ge", 0.62, 0.863, 0.0453], ["Ge", 0.8809, 0.63, 0.0485], ["Ge", 0.0095, 0.2, 0.9952], ["Ge", 0.2447, 0.0035, 0.0021], ["Ge", 0.9669, 0.7963, 0.0085], ["Ge", 0.2467, 0.5073, 0.9965], ["Ge", 0.5557, 0.1873, 0.9971], ["Ge", 0.7554, 0.9952, 0.0116], ["Ge", 0.5416, 0.7092, 0.9953], ["Ge", 0.7469, 0.5186, 0.005], ["Be", 0.3943, 0.4394, 0.9022], ["N", 0.551, 0.065, 0.7709], ["Be", 0.7015, 0.4222, 0.7972], ["Be", 0.2805, 0.9819, 0.6858], ["O", 0.2286, 0.6905, 0.8345], ["O", 0.831, 0.8008, 0.699], ["Be", 0.1928, 0.4499, 0.6662], ["O", 0.7778, 0.1468, 0.7178], ["N", 0.2878, 0.9142, 0.5695], ["Be", 0.8674, 0.0718, 0.8795], ["O", 0.2978, 0.1086, 0.9082], ["Be", 0.9936, 0.4901, 0.6318], ["O", 0.1472, 0.6211, 0.9866], ["O", 0.9625, 0.4691, 0.4885], ["O", 0.7005, 0.7455, 0.5013], ["O", 0.8157, 0.9624, 0.6382], ["Be", 0.2006, 0.3665, 0.8918], ["O", 0.2623, 0.495, 0.6252], ["O", 0.9547, 0.1194, 0.6751], ["O", 0.3516, 0.6493, 0.6785], ["O", 0.1778, 0.6922, 0.9064], ["Be", 0.9256, 0.8457, 0.7272], ["O", 0.6063, 0.1231, 0.6351], ["Be", 0.6521, 0.0135, 0.924], ["O", 0.1838, 0.9235, 0.8694], ["Be", 0.2412, 0.7996, 0.8761], ["O", 0.719, 0.7606, 0.6219], ["Be", 0.6122, 0.7413, 0.6513], ["O", 0.1979, 0.2264, 0.8168], ["O", 0.3065, 0.1554, 0.5785], ["Be", 0.4216, 0.7028, 0.9055], ["O", 0.8314, 0.4968, 0.9581], ["Be", 0.1176, 0.626, 0.8608], ["O", 0.1916, 0.0349, 0.7222], ["Be", 0.2836, 0.021, 0.8693], ["Be", 0.4986, 0.001, 0.8121], ["O", 0.7235, 0.52, 0.8876], ["O", 0.0351, 0.7852, 0.749], ["Be", 0.3013, 0.2561, 0.5457], ["O", 0.6738, 0.3599, 0.6667], ["O", 0.1841, 0.1939, 0.6463], ["Be", 0.1962, 0.575, 0.5913], ["Be", 0.3756, 0.4016, 0.6047], ["Ta", 0.345, 0.5508, 0.7353], ["O", 0.3639, 0.5159, 0.7995], ["O", 0.2732, 0.8089, 0.48], ["Ta", 0.0344, 0.2216, 0.813], ["Be", 0.417, 0.8828, 0.9362], ["O", 0.9544, 0.9762, 0.7368], ["N", 0.9353, 0.9457, 0.8821], ["O", 0.6261, 0.7028, 0.6977], ["Be", 0.7497, 0.5951, 0.9329], ["O", 0.3795, 0.8207, 0.8862], ["O", 0.4317, 0.2913, 0.8014], ["Ta", 0.9726, 0.9757, 0.5396], ["Be", 0.0104, 0.4603, 0.8641], ["O", 0.201, 0.6377, 0.7545], ["O", 0.3364, 0.4124, 0.4696], ["O", 0.9206, 0.2073, 0.9487], ["O", 0.4956, 0.8101, 0.6417], ["O", 0.1424, 0.1136, 0.9742], ["Be", 0.3215, 0.1857, 0.6284], ["Be", 0.9775, 0.4537, 0.7121], ["O", 0.7147, 0.3094, 0.9311], ["O", 0.5256, 0.9717, 0.5825], ["O", 0.8543, 0.6143, 0.5646], ["O", 0.2931, 0.4721, 0.9424], ["O", 0.7043, 0.8874, 0.9266], ["O", 0.7933, 0.2892, 0.495], ["O", 0.1802, 0.9356, 0.6509], ["Be", 0.2414, 0.5646, 0.9086], ["Be", 0.2319, 0.0471, 0.5683], ["O", 0.8614, 0.4698, 0.632], ["Be", 0.1141, 0.6948, 0.9491], ["Be", 0.4292, 0.1103, 0.921], ["O", 0.929, 0.3918, 0.8949], ["N", 0.8712, 0.9104, 0.9857], ["Be", 0.3268, 0.5924, 0.8374], ["O", 0.37, 0.0638, 0.6559], ["Ta", 0.1112, 0.946, 0.7604], ["O", 0.4619, 0.5536, 0.5044], ["Be", 0.3641, 0.8222, 0.7454], ["O", 0.6142, 0.1796, 0.5494], ["O", 0.0099, 0.3845, 0.8173], ["O", 0.8725, 0.8903, 0.4683], ["O", 0.8936, 0.3608, 0.5576], ["O", 0.673, 0.8618, 0.7591], ["O", 0.4969, 0.2443, 0.7111], ["O", 0.9912, 0.5399, 0.7498], ["Be", 0.542, 0.6408, 0.7267], ["O", 0.7042, 0.3047, 0.7713], ["O", 0.4701, 0.7529, 0.9475], ["Be", 0.8212, 0.4524, 0.5852], ["Be", 0.8172, 0.274, 0.7394], ["Be", 0.432, 0.9032, 0.5522], ["O", 0.6385, 0.1196, 0.4633], ["N", 0.0734, 0.8137, 0.5377], ["Be", 0.0583, 0.9594, 0.8577], ["Be", 0.4711, 0.9234, 0.8687], ["N", 0.986, 0.6029, 0.8411], ["Ta", 0.2494, 0.7699, 0.5374], ["Be", 0.3732, 0.5673, 0.6406], ["O", 0.3647, 0.8802, 0.7021], ["Be", 0.8123, 0.4062, 0.9207], ["O", 0.4798, 0.0006, 0.5096], ["Be", 0.2234, 0.7283, 0.7888], ["Be", 0.1906, 0.1633, 0.9295], ["O", 0.0613, 0.4636, 0.6725], ["Be", 0.8037, 0.3999, 0.6679], ["O", 0.0053, 0.7684, 0.954], ["Be", 0.3167, 0.2775, 0.8314], ["O", 0.7482, 0.0977, 0.8996], ["Be", 0.9503, 0.503, 0.7954], ["O", 0.4351, 0.769, 0.54], ["Be", 0.4032, 0.7738, 0.6751], ["O", 0.3972, 0.2987, 0.6375], ["Be", 0.582, 0.3147, 0.9263], ["Ta", 0.5115, 0.9887, 0.6437], ["O", 0.2715, 0.4336, 0.7057], ["Ta", 0.7636, 0.2374, 0.5592], ["O", 0.8071, 0.5012, 0.8042], ["Be", 0.6624, 0.8396, 0.8072], ["Be", 0.3418, 0.487, 0.5259], ["O", 0.5887, 0.4517, 0.8234], ["O", 0.3507, 0.3799, 0.5564], ["O", 0.1252, 0.6286, 0.4604], ["O", 0.9497, 0.2021, 0.7618], ["Be", 0.9175, 0.1066, 0.7249], ["Be", 0.0668, 0.6495, 0.7475], ["O", 0.3136, 0.9165, 0.9653], ["Be", 0.4628, 0.4265, 0.8088], ["Be", 0.6093, 0.4649, 0.8716], ["Be", 0.8344, 0.8251, 0.6491], ["O", 0.0407, 0.034, 0.489], ["Ta", 0.55, 0.2253, 0.7647], ["O", 0.503, 0.9926, 0.916], ["Be", 0.2165, 0.861, 0.611], ["Be", 0.894, 0.3782, 0.5101], ["Ta", 0.003, 0.7136, 0.5816], ["O", 0.9595, 0.7804, 0.6309], ["O", 0.8288, 0.6911, 0.9074], ["O", 0.7541, 0.7503, 0.8237], ["Be", 0.5452, 0.0669, 0.5467], ["O", 0.2375, 0.2203, 0.5041], ["O", 0.6904, 0.4059, 0.5767], ["N", 0.5065, 0.4976, 0.7228], ["O", 0.8675, 0.3735, 0.7101], ["N", 0.4899, 0.4991, 0.625], ["O", 0.438, 0.7083, 0.7511], ["O", 0.6237, 0.9724, 0.6903], ["O", 0.4924, 0.2191, 0.9446], ["O", 0.526, 0.4182, 0.9047], ["O", 0.8091, 0.2091, 0.6167], ["Ta", 0.8616, 0.8524, 0.9241], ["N", 0.6768, 0.0964, 0.9754], ["Be", 0.5937, 0.4959, 0.5886], ["O", 0.8596, 0.8465, 0.5588], ["O", 0.1487, 0.4914, 0.8788], ["O", 0.0573, 0.5534, 0.5939], ["Be", 0.9834, 0.2693, 0.9068], ["Ta", 0.738, 0.7271, 0.5614], ["O", 0.1849, 0.728, 0.6019], ["Be", 0.6194, 0.9733, 0.7399], ["O", 0.566, 0.8977, 0.8335], ["O", 0.3762, 0.5848, 0.8838], ["O", 0.0693, 0.0253, 0.8106], ["O", 0.2544, 0.8529, 0.7746], ["Be", 0.7665, 0.183, 0.9387], ["Ta", 0.5181, 0.3861, 0.6729], ["O", 0.8492, 0.0911, 0.5441], ["O", 0.2615, 0.5937, 0.5455], ["Ta", 0.0828, 0.0748, 0.6411], ["Ta", 0.8217, 0.6236, 0.8488], ["Be", 0.5033, 0.6569, 0.5329], ["O", 0.6045, 0.6207, 0.5641], ["O", 0.3941, 0.021, 0.8417], ["O", 0.3246, 0.3505, 0.8723], ["Ta", 0.7614, 0.1001, 0.6588], ["N", 0.6556, 0.619, 0.9742], ["O", 0.1246, 0.2693, 0.9116], ["Be", 0.7108, 0.7907, 0.7197], ["O", 0.9528, 0.1773, 0.8629], ["N", 0.0771, 0.0461, 0.5807]]}, "definitions": "The barrier for holes is the channel's valence edge less the insulator's, and that for electrons is the insulator's conduction edge less the channel's. By our own rule, the glass's valence edge passes over one filled level for every 20 anions, which in oxides usually puts it 0.2 to 0.7 eV under the highest, and with nitrogen can put it further. Its conduction edge passes over up to as many empty levels that are spread over fewer than ten atoms.", "run_times": ["r²SCAN and HSE06 on the channel's crystal in our DFT code (8 atoms): 44 s on 16 vCPUs (Intel Xeon).", "melt, quench and vibrations of the glass with PET-MAD, 6 runs (134 atoms): 3,016 to 3,770 s each on 4 vCPUs (AMD EPYC).", "r²SCAN relaxation of the glass in our DFT code, 6 runs (134 atoms): 160 to 392 s each on 16 vCPUs (AMD EPYC, Intel Xeon).", "levels of the glass in our DFT code, once with HSE06 and twice with dielectric-dependent PBE0, 6 runs (134 atoms): 211 to 524 s each on 16 vCPUs (AMD EPYC, Intel Xeon).", "melt and quench of the insulator on the channel with PET-MAD, 10 runs (271 atoms): 754 to 2,541 s each on 16 vCPUs (AMD EPYC, Intel Xeon).", "r²SCAN relaxation of the stack in our DFT code, 10 runs (271 atoms): 244 to 403 s each on 16 vCPUs (AMD EPYC, Intel Xeon)."]}